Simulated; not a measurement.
{"formula": "Ag2RhF5", "space_group": "Cmcm", "property": "lattice thermal conductivity", "of": {"temperature_K": 300}, "method": {"name": "harmonic phonons by finite displacements in r²SCAN", "program": "Our DFT code for the forces and phonopy 4.13 for the interpolation, with our own scripts for the force constants and sums", "known_error": "In our tests of r²SCAN, 11 of 136 crystals with a measured structure had an imaginary mode, and in 7 crystals whose lowest mode was at 20i to 73i cm⁻¹, VASP's lay within 9 cm⁻¹ of it."}, "notes": ["Wavevectors q are in the reciprocal axes of the conventional cell.", "The remaining notes are on the crystal's structure and ground state.", "r²SCAN puts Cu's and Ag's filled d levels too high, so such a compound's gap is typically 1 to 2 eV too narrow, and can close."], "caution": "Some of these results are doubtful; see the notes after them.", "values": {"conductivity_W_per_m_K": null}, "structure": {"cell": {"a": 3.992, "b": 12.579, "c": 10.176}, "sites": [["Ag", "8f", 0, 0.1298, 0.1046], ["Rh", "4c", 0, 0.838, 0.25], ["F", "4c", 0, 0.3182, 0.25], ["F", "8f", 0, 0.0522, 0.6137], ["F", "8f", 0, 0.2732, 0.6113]], "relaxed_in": "r²SCAN", "starting_structure": "a calculated one from the Alexandria database"}, "ground_state": {"method": "r²SCAN", "program": "our DFT code", "energy_above_hull_meV_per_atom": 61, "magnetic_order": "none"}, "notes_on_the_results": {"notes": ["No conductivity was calculated, since the Boltzmann equation needs every phonon to be real.", "There are imaginary modes at 4 of the 6 wavevectors that were calculated. The lowest calculated mode is 63i cm⁻¹ at q = (1/2, 1/2, 0). It has 91% of its kinetic energy on F. F moves furthest. So the crystal would distort at 0 K, unless zero-point motion prevents it. Heat can make such a structure stable, which harmonic phonons can't show."]}, "run_times": {"this_property": ["Our DFT code, r²SCAN single point (16 atoms, 192 k-points): 60 s on 4 vCPUs (Intel Xeon).", "Our DFT code, r²SCAN single point, 65 runs: from 14 s (16 atoms, 192 k-points) to 2.0 min (32 atoms, 96 k-points) on 16 vCPUs, summing to 49 min.", "Our DFT code, r²SCAN DFPT permittivity and Born charges with their ground state (16 atoms, 96 k-points, further k-points of its own for the field's response): 72 s on 16 vCPUs (AMD EPYC).", "phonopy, phonon spectrum and thermal properties from given force constants (16 atoms): 4 s on 4 vCPUs (AMD EPYC).", "phonopy, phonon density of states from given force constants (16 atoms): 3 s on 4 vCPUs (AMD EPYC).", "Together these used 14 vCPU-hours."]}}